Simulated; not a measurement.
{"formula": "K2Mg3Br8", "space_group": "C2/m", "property": "spin–orbit splittings at the band edges", "method": {"name": "r²SCAN with spin–orbit coupling", "program": "dft", "known_error": "In our tests on 11 semiconductors with no atom heavier than tellurium, r²SCAN's split-off energies were typically 5% under the measured ones (in Carrier and Wei, arXiv:cond-mat/0403409), while its gaps are usually too narrow, and its spin splittings have had only one test against measurement (Sakano et al., arXiv:1205.3005)."}, "notes": ["The bands, and so the gap, were made self-consistent with spin–orbit coupling, with no atom moved.", "The crystal has an inversion, which with time reversal keeps every level twofold, so no band's spins are split.", "Coordinates of k are in the reciprocal axes of the conventional cell.", "The remaining notes are on the crystal's structure and ground state.", "The gap of a halide in r²SCAN+rVV10 is typically 25 to 35% too narrow, by our tests."], "structure": {"cell": {"a": 15.626, "b": 7.876, "c": 6.827, "beta": 107.53}, "sites": [["K", "4i", 0.2606, 0, 0.8329], ["Mg", "2a", 0, 0, 0], ["Mg", "4h", 0, 0.2609, 0.5], ["Br", "4i", 0.0997, 0, 0.3997], ["Br", "4i", 0.392, 0, 0.5548], ["Br", "8j", 0.0978, 0.2363, 0.893]], "relaxed_in": "r²SCAN+rVV10", "starting_structure": "a calculated one from the Alexandria database"}, "values": {"r²SCAN_gap_without_the_coupling_eV": 4.8, "r²SCAN_gap_with_the_coupling_eV": 4.71, "valence_top_at": "near k = (0.83, 0, 0)", "conduction_bottom_at": "Γ", "valence_spin_splitting_meV": 0, "valence_spin_splitting_coefficient_α_eV_Å": 0, "conduction_spin_splitting_meV": 0, "conduction_spin_splitting_coefficient_α_eV_Å": 0}, "ground_state": {"method": "r²SCAN+rVV10", "program": "dft", "energy_above_hull_meV_per_atom": 32, "magnetic_order": "none"}, "notes_on_the_results": {"notes": ["Without the coupling, neither edge is a threefold level that lies clear of the other bands, so no split-off energy is given."]}, "run_times": {"this_property": ["r²SCAN single point (13 atoms, 30 k-points): 15 s on 4 vCPUs (Intel Xeon).", "r²SCAN single point (13 atoms, 120 k-points): 3 s on 16 vCPUs (AMD EPYC).", "r²SCAN single point with band energies, 2 runs (13 atoms, 30 k-points): 8 s (bands at 44 k-points) and 13 s (bands at 79 k-points) on 16 vCPUs (Intel Xeon).", "r²SCAN single point with band energies (13 atoms, 30 k-points, bands at 15 k-points): 12 s on 4 vCPUs (Intel Xeon).", "r²SCAN+SOC single point with band energies (13 atoms, 30 k-points, with a search for the band edges over many further k-points): 8 s on 16 vCPUs (AMD EPYC).", "Together these used 10 vCPU-minutes."]}}